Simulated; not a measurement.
{"formula": "BaMnSn2Br8", "space_group": "P-1", "property": "effective masses", "method": {"name": "r²SCAN+U+rVV10 without spin–orbit coupling or phonons, as the bare bands' conductivity masses, averaged over each edge's carriers at 300 K", "program": "The DFT code and BoltzTraP2 26.3.1", "known_error": "We have no test on magnets, whose masses depend strongly on the functional and the U."}, "notes": ["A carrier's mass is the harmonic mean over directions.", "The distance to the next band is the least at one k-point, among the states within 0.1 eV of the edge.", "Spin–orbit coupling on its heavy atoms can change the masses markedly.", "The moments are held in their order, which a real crystal may have lost at 300 K. Another order, even of nearly the same energy, can halve or double a heavy mass.", "These masses can depend strongly on the U, and with the same U two codes differed by a quarter in one of our tests. Real carriers in such a crystal may hop as small polarons, which are left out.", "The remaining notes are on the crystal's structure and ground state.", "In our tests on five chlorides and bromides, the gap in r²SCAN with a U was up to 1.5 eV too narrow.", "r²SCAN+U+rVV10 can choose the wrong magnetic order, or give one to a crystal that really has none."], "caution": "The crystal's structure or ground state is in some doubt; see the notes after the results.", "structure": {"cell": {"a": 6.291, "b": 7.438, "c": 8.304, "alpha": 89.19, "beta": 104.77, "gamma": 94.8}, "sites": [["Ba", "1a", 0, 0, 0], ["Mn", "1b", 0, 0, 0.5], ["Sn", "2i", 0.5094, 0.5931, 0.2762], ["Br", "2i", 0.2203, 0.2274, 0.3399], ["Br", "2i", 0.3596, 0.042, 0.771], ["Br", "2i", 0.1378, 0.7223, 0.3615], ["Br", "2i", 0.251, 0.6098, -0.0358]], "relaxed_in": "r²SCAN+U+rVV10 (U = 1.7 eV on Mn)", "starting_structure": "a calculated one from the Alexandria database"}, "values": {"electron_mass_mₑ": 1.2, "electron_masses_by_direction_mₑ": {"at 10° from [1−1−1]": 0.66, "at 22° from [111]": 1.4, "at 12° from [01−1]": 6.3}, "electron_mass_within_layers_mₑ": 1.1, "electron_density_of_states_mass_mₑ": 1.5, "effective_density_of_conduction_states_at_300_K_per_cm3": 4.4e+19, "distance_to_the_next_conduction_band_of_its_spin_eV": 0.13, "hole_mass_mₑ": 2.9, "hole_masses_by_direction_mₑ": {"at 15° from [11−1]": 1.8, "at 12° from [1−1−1]": 2.5, "at 18° from [101]": 14}, "hole_mass_within_layers_mₑ": 3.7, "hole_density_of_states_mass_mₑ": 4.7, "effective_density_of_valence_states_at_300_K_per_cm3": 2.5e+20, "distance_to_the_next_valence_band_of_its_spin_eV": 0.03}, "ground_state": {"method": "r²SCAN+U+rVV10", "program": "dft", "energy_above_hull_meV_per_atom": 59, "magnetic_order": "antiferromagnetic"}, "notes_on_the_results": {"notes": ["The magnetic cell is twice as large as the crystal's primitive cell. That folds the bands, so the next band can be the same one, brought from another wavevector.", "The remaining notes are on the crystal's structure and ground state.", "The crystal's relaxation moved far from the starting structure."]}, "run_times": {"this_property": ["r²SCAN+U+rVV10 single point with band energies, 7 runs (24 atoms, 56 k-points, spin-polarised): from 28 s (bands at 27 k-points) to 4.1 min (bands at 320 k-points) on 16 vCPUs (Intel Xeon), summing to 16 min.", "BoltzTraP2, band interpolation and Boltzmann transport (24 atoms, 18 bands, 567 irreducible k-points): 20 s on 4 vCPUs (AMD EPYC).", "Together these used 4.2 vCPU-hours."]}}